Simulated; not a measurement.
{"material": "amorphous SiO₂/largely crystalline HfO₂ with an oxide layer of 50% B and 50% Ce", "family": "dipole layers between amorphous silica and largely crystalline hafnia", "design": {"dopant": "B", "codopant": "Ce", "share": 50}, "added_cations_1e14_per_cm2": {"B": 3.63, "Ce": 3.63}, "method": "Learned potentials made this structure. NEP89 quenched the two films, and PET-MAD relaxed them, and then, with every mass set to 25 u, melted the middle of the stack at 5000 K, held it at 3200 K for 4.5 ps, cooled it to 1400 K in 9 ps and then to 100 K, and relaxed it. r²SCAN at 500 eV (PAW, Γ point, dipole correction) then relaxed it for up to 12 steps, towards 0.12 eV/Å. Atoms tagged 0 stayed where the potentials put them, and those tagged 2 moved as one body. The undoped stacks' and crystalline oxides' values were calculated beforehand in the DFT code, with the same PAW files. A threshold shift is the vacuum step of a blank, which is the same stack with a layer of HfO₂, less this stack's.", "check_against_measurements": "This method missed its check: for six elements, differences between mean shifts were 0.32 V off, where 0.25 was allowed and predicting no change gives 0.44. That supports a large change's direction, and not its size. The other quantities are unchecked. No measured shift was compared for B. No measured shift was compared for Ce.", "limits": "There is no silicon channel, gate metal or fixed charge, and the layer was put at the interface by hand. The potentials have no explicit long-range electrostatics. PET-MAD's energies favour large dipoles more than r²SCAN's do, so it probably exaggerates differences between layers. The slab's free faces can set its gap. The melt's height is fixed by an assumed volume for each oxide, which the added thickness mostly repeats.", "note": "This is one small glass. Its step scatters from glass to glass by 0.6 to 1.2 V, depending on the layer, so only the mean of many is a prediction. A state's shares are as the DFT code divides it among the atoms, and another division would give other shares.", "zero_of_the_shifts": "The blank only adds HfO₂ to HfO₂, which should shift nothing, yet its vacuum step lies 0.26 ± 0.05 V from that of the stack with no layer, for an unknown cause. So the zero of these shifts is unsure by about that much, and those from the blank were mostly more negative than the measured ones.", "threshold_shift_of_all_cells_V": {"mean": -0.518, "standard_error": 0.064, "cells": 124, "mean_from_the_stack_with_no_layer": -0.257}, "r2SCAN": {"vacuum_step_hafnia_less_silica_eV": -1.086, "slab_gap_eV": 1.365, "highest_filled_state_shares": {"Si": 0.0, "O": 0.95, "Hf": 0.04, "Ce": 0.0, "B": 0.0}, "lowest_empty_state_shares": {"Si": 0.0, "O": 0.05, "Hf": 0.0, "Ce": 0.95, "B": 0.0}, "threshold_shift_V": -0.755, "largest_force_left_eV_per_angstrom": 0.098, "dopants": {"B": {"effective_coordination_number": 2.98, "oxygen_bond_angstrom": 1.368, "share_of_its_oxygens_on_Si": 0.55, "share_of_its_oxygens_on_Hf": 0.27}, "Ce": {"effective_coordination_number": 4.79, "oxygen_bond_angstrom": 2.204, "share_of_its_oxygens_on_Si": 0.61, "share_of_its_oxygens_on_Hf": 0.28}}, "Si_O_Si_bridges": 39, "oxygens_on_one_Si": 18, "O_O_bonds": 0}, "structure_from_the_learned_potentials": {"cell_angstrom": [10.5, 10.5, 29.0], "elements": "Si O O O O Si Si O O O Si O Si O O Si Si O Si Si O O O O O O O Si O O Si O O O O O O O Si O Si Si O O Si O Si O O O O Si O O O O Si O O O Si O O Si O O Si O O Si Si Si O O O O Hf O O Hf Hf O O O O O Hf O O O O O Hf O O O Hf O O O O O O Hf O O Hf Hf Hf O O O O O Hf O O Hf Hf Hf O O Hf O O Hf O O O O Hf Hf O O Hf O Hf O Hf Hf O Hf Hf O O Ce O O O B Ce O Ce O O O Ce B O B O O O B O O", "tags": "1111101001001000110101010100110100111100100110101001001000011110010110111121112112111211121211222122111121221212211111122222212121221122221222221111111111111111111111", "positions_angstrom": [[7.605, 1.232, 15.41], [5.882, 9.722, 12.551], [1.615, 9.405, 12.355], [7.838, 0.068, 10.193], [3.639, 2.672, 12.419], [1.683, 9.349, 5.85], [9.2, 6.844, 9.543], [3.358, 4.165, 8.445], [4.925, 0.256, 5.607], [8.478, 8.146, 10.151], [9.61, 0.079, 6.034], [5.833, 0.377, 8.074], [3.159, 1.664, 11.305], [0.012, 7.313, 8.726], [5.95, 8.423, 5.278], [5.747, 9.278, 8.344], [7.803, 1.649, 9.819], [0.447, 9.917, 16.001], [7.364, 8.308, 6.122], [7.193, 3.231, 11.389], [2.105, 6.207, 7.693], [0.339, 4.812, 12.763], [8.967, 1.576, 5.856], [0.914, 4.973, 15.422], [4.511, 8.769, 7.398], [5.458, 8.977, 9.938], [7.072, 8.589, 7.705], [4.584, 9.181, 5.804], [8.64, 2.591, 10.898], [1.575, 1.399, 11.57], [1.116, 0.447, 8.155], [6.896, 4.75, 11.03], [8.209, 4.13, 6.546], [3.106, 8.949, 5.126], [8.869, 4.887, 14.714], [1.579, 6.916, 11.812], [6.354, 2.249, 10.326], [3.83, 0.205, 11.355], [8.014, 2.541, 6.778], [8.266, 6.064, 8.446], [8.585, 9.443, 11.126], [0.682, 6.831, 7.321], [0.907, 7.991, 6.243], [6.131, 1.617, 14.773], [4.823, 9.475, 11.401], [1.533, 2.036, 8.14], [10.36, 5.4, 14.23], [8.243, 2.182, 8.35], [1.552, 5.015, 10.133], [2.145, 10.183, 7.161], [6.48, 2.259, 6.37], [1.039, 10.428, 11.191], [10.131, 0.107, 7.591], [10.202, 5.732, 6.665], [6.923, 2.81, 12.917], [7.892, 6.78, 5.953], [8.597, 5.654, 6.897], [3.987, 2.076, 7.18], [8.492, 9.428, 5.714], [9.724, 5.965, 10.783], [0.696, 5.629, 11.39], [3.86, 6.381, 9.632], [5.783, 7.023, 15.571], [5.31, 1.259, 6.811], [0.48, 10.253, 5.156], [3.504, 2.074, 9.814], [3.064, 2.584, 8.378], [1.314, 10.23, 9.607], [6.382, 6.906, 12.8], [2.675, 5.5, 9.013], [2.444, 7.998, 12.618], [5.688, 5.724, 16.482], [10.403, 7.612, 16.893], [7.314, 2.758, 20.006], [2.011, 9.358, 22.06], [0.256, 2.788, 20.099], [7.124, 9.711, 18.355], [3.894, 8.169, 11.848], [9.01, 9.358, 22.058], [3.788, 9.551, 18.674], [1.989, 6.93, 19.696], [3.762, 9.032, 23.872], [3.683, 0.259, 20.284], [1.838, 5.595, 18.144], [0.346, 0.257, 20.187], [2.007, 1.386, 21.858], [0.213, 4.191, 18.658], [0.314, 5.524, 20.233], [3.785, 5.52, 19.99], [5.51, 4.107, 22.058], [5.304, 0.432, 18.336], [9.011, 4.11, 22.062], [5.59, 7.029, 19.751], [2.089, 0.239, 18.223], [3.76, 1.339, 23.813], [0.259, 6.592, 23.823], [3.762, 10.471, 22.342], [7.256, 5.493, 20.22], [7.261, 6.59, 23.818], [2.012, 4.11, 22.057], [9.167, 10.493, 18.363], [7.24, 0.285, 20.123], [7.285, 8.093, 20.03], [5.487, 1.791, 19.779], [0.263, 3.78, 23.872], [2.311, 8.196, 17.902], [5.51, 7.886, 23.448], [0.26, 10.473, 22.343], [7.378, 4.204, 18.591], [7.259, 3.78, 23.874], [7.254, 0.236, 16.619], [0.26, 9.034, 23.872], [9.008, 1.386, 21.862], [3.692, 2.772, 19.977], [3.614, 4.204, 18.431], [8.517, 8.15, 15.472], [0.065, 7.017, 14.216], [9.074, 1.516, 19.736], [8.954, 6.948, 19.702], [9.01, 7.886, 23.449], [9.012, 6.638, 21.864], [3.762, 6.59, 23.82], [5.51, 2.635, 23.448], [5.508, 1.385, 21.862], [0.26, 1.34, 23.815], [1.969, 1.616, 19.762], [7.259, 9.032, 23.873], [0.223, 8.038, 19.567], [5.508, 6.633, 21.865], [9.075, 2.971, 18.228], [9.011, 2.635, 23.448], [2.01, 7.887, 23.452], [1.927, 3.073, 18.186], [9.063, 5.468, 18.323], [0.261, 5.225, 22.349], [5.512, 9.357, 22.056], [3.761, 5.224, 22.347], [7.261, 1.339, 23.819], [0.447, 9.535, 18.058], [7.261, 5.222, 22.346], [2.009, 6.638, 21.867], [2.011, 2.635, 23.444], [7.262, 10.473, 22.345], [3.76, 3.781, 23.872], [4.143, 5.187, 16.612], [1.886, 6.761, 16.018], [8.576, 0.386, 14.429], [4.075, 5.002, 12.335], [4.994, 3.579, 14.042], [9.06, 7.841, 16.687], [10.085, 9.356, 14.249], [9.975, 10.246, 11.442], [6.638, 8.414, 14.118], [8.329, 8.001, 17.839], [6.981, 4.625, 16.216], [2.672, 7.779, 14.194], [5.363, 6.215, 11.125], [4.213, 3.81, 12.929], [8.274, 2.737, 15.604], [5.985, 2.644, 13.905], [3.727, 8.051, 20.064], [5.455, 8.446, 18.23], [6.068, 5.903, 18.083], [8.057, 4.076, 15.46], [8.373, 8.857, 12.626], [5.492, 3.332, 18.322]]}, "structure_after_r2SCAN": {"cell_angstrom": [10.5, 10.5, 29.0], "elements": "Si O O O O Si Si O O O Si O Si O O Si Si O Si Si O O O O O O O Si O O Si O O O O O O O Si O Si Si O O Si O Si O O O O Si O O O O Si O O O Si O O Si O O Si O O Si Si Si O O O O Hf O O Hf Hf O O O O O Hf O O O O O Hf O O O Hf O O O O O O Hf O O Hf Hf Hf O O O O O Hf O O Hf Hf Hf O O Hf O O Hf O O O O Hf Hf O O Hf O Hf O Hf Hf O Hf Hf O O Ce O O O B Ce O Ce O O O Ce B O B O O O B O O", "tags": "1111101001001000110101010100110100111100100110101001001000011110010110111121112112111211121211222122111121221212211111122222212121221122221222221111111111111111111111", "positions_angstrom": [[7.696, 1.388, 15.16], [5.982, 9.905, 12.418], [1.592, 9.499, 12.291], [7.795, 0.121, 10.182], [3.626, 2.833, 12.337], [1.683, 9.349, 5.85], [9.199, 6.859, 9.543], [3.358, 4.165, 8.445], [4.925, 0.256, 5.607], [8.503, 8.202, 10.104], [9.61, 0.079, 6.034], [5.833, 0.377, 8.074], [3.166, 1.751, 11.294], [0.012, 7.313, 8.726], [5.95, 8.423, 5.278], [5.747, 9.278, 8.344], [7.778, 1.705, 9.826], [0.54, 10.456, 15.829], [7.364, 8.308, 6.122], [7.166, 3.367, 11.317], [2.105, 6.207, 7.693], [0.496, 4.909, 12.784], [8.967, 1.576, 5.856], [0.926, 5.165, 15.513], [4.511, 8.769, 7.398], [5.451, 9.014, 9.924], [7.072, 8.589, 7.705], [4.584, 9.181, 5.804], [8.605, 2.663, 10.901], [1.572, 1.496, 11.527], [1.116, 0.447, 8.155], [6.917, 4.874, 10.885], [8.209, 4.13, 6.546], [3.106, 8.949, 5.126], [8.956, 5.053, 14.565], [1.64, 7.019, 11.718], [6.331, 2.336, 10.301], [3.823, 0.291, 11.424], [8.014, 2.541, 6.778], [8.266, 6.064, 8.446], [8.622, 9.513, 11.06], [0.682, 6.831, 7.321], [0.907, 7.991, 6.243], [6.168, 1.714, 14.633], [4.854, 9.59, 11.361], [1.533, 2.036, 8.14], [10.479, 5.549, 14.218], [8.243, 2.182, 8.35], [1.564, 5.024, 10.14], [2.145, 10.183, 7.161], [6.48, 2.259, 6.37], [1.049, 10.528, 11.129], [10.131, 0.107, 7.591], [10.202, 5.732, 6.665], [6.814, 3.114, 12.864], [7.892, 6.78, 5.953], [8.597, 5.654, 6.897], [3.987, 2.076, 7.18], [8.492, 9.428, 5.714], [9.752, 6.022, 10.811], [0.748, 5.702, 11.379], [3.843, 6.401, 9.635], [5.885, 7.268, 15.374], [5.31, 1.259, 6.811], [0.48, 10.253, 5.156], [3.541, 2.054, 9.787], [3.064, 2.584, 8.378], [1.395, 10.238, 9.587], [6.406, 7.164, 12.665], [2.675, 5.5, 9.013], [2.466, 8.121, 12.525], [5.806, 5.974, 16.281], [10.631, 8.108, 16.631], [7.519, 3.17, 19.799], [2.215, 9.792, 21.836], [0.444, 3.2, 19.847], [7.318, 10.059, 18.198], [3.922, 8.293, 11.793], [9.214, 9.792, 21.835], [3.993, 9.941, 18.441], [2.185, 7.355, 19.497], [3.966, 9.466, 23.649], [3.905, 0.673, 20.042], [2.05, 5.985, 17.97], [0.547, 0.666, 19.941], [2.211, 1.819, 21.635], [0.403, 4.582, 18.395], [0.497, 5.938, 19.993], [3.99, 5.939, 19.791], [5.714, 4.54, 21.835], [5.547, 0.802, 18.114], [9.215, 4.544, 21.838], [5.776, 7.416, 19.529], [2.294, 0.63, 18.006], [3.964, 1.773, 23.589], [0.463, 7.025, 23.599], [3.966, 10.904, 22.118], [7.455, 5.912, 19.987], [7.465, 7.024, 23.594], [2.216, 4.543, 21.833], [9.326, 10.92, 18.149], [7.438, 0.702, 19.924], [7.473, 8.496, 19.817], [5.688, 2.169, 19.564], [0.467, 4.214, 23.648], [2.515, 8.567, 17.676], [5.714, 8.319, 23.225], [0.464, 10.906, 22.119], [7.566, 4.588, 18.386], [7.463, 4.214, 23.65], [7.433, 0.313, 16.322], [0.464, 9.467, 23.648], [9.212, 1.82, 21.638], [3.888, 3.175, 19.796], [3.815, 4.571, 18.276], [8.661, 8.36, 15.305], [0.231, 7.151, 14.135], [9.261, 1.94, 19.515], [9.158, 7.327, 19.498], [9.214, 8.32, 23.225], [9.216, 7.071, 21.641], [3.966, 7.023, 23.597], [5.714, 3.068, 23.224], [5.712, 1.819, 21.638], [0.464, 1.773, 23.591], [2.17, 2.022, 19.538], [7.463, 9.465, 23.649], [0.42, 8.448, 19.335], [5.712, 7.067, 21.641], [9.254, 3.372, 17.98], [9.214, 3.068, 23.224], [2.214, 8.321, 23.228], [2.139, 3.46, 17.975], [9.253, 5.874, 18.086], [0.465, 5.658, 22.126], [5.715, 9.79, 21.833], [3.965, 5.657, 22.123], [7.465, 1.772, 23.595], [0.624, 9.982, 17.873], [7.465, 5.656, 22.123], [2.213, 7.071, 21.644], [2.215, 3.068, 23.221], [7.466, 10.906, 22.121], [3.964, 4.214, 23.648], [4.255, 5.474, 16.404], [2.051, 6.993, 15.906], [8.644, 0.59, 14.118], [4.013, 5.175, 12.449], [4.87, 3.635, 14.095], [9.257, 8.188, 16.514], [10.24, 9.599, 14.192], [9.98, 10.39, 11.294], [6.788, 8.673, 14.01], [8.568, 8.375, 17.67], [7.06, 4.847, 16.018], [2.748, 8.007, 14.102], [5.344, 6.298, 11.136], [4.138, 3.948, 12.961], [8.298, 2.906, 15.41], [5.921, 2.796, 13.858], [3.92, 8.472, 19.852], [5.645, 8.801, 18.004], [6.204, 6.234, 17.862], [8.121, 4.251, 15.28], [8.516, 8.926, 12.567], [5.682, 3.688, 18.128]]}, "run_times": ["melt and quench of 2 cells with the learned potential PET-MAD, 64 runs (166 atoms): 3,548 to 6,232 s each on 4 vCPUs (AMD EPYC, Intel Xeon).", "r²SCAN relaxation, 127 runs (166 atoms): 503 to 9,206 s each on 16 vCPUs (AMD EPYC, Intel Xeon).", "HSE06 single point, 4 runs (166 atoms): 653 to 1,732 s each on 16 vCPUs (AMD EPYC, Intel Xeon)."]}